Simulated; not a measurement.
{"formula": "Fe(H2PO4)2·2H2O", "space_group": "P2_1/c", "property": "electronic permittivity and Born charges", "method": {"name": "HSE06 perturbation theory, with the ions held, on the structure from r²SCAN+U+rVV10 (U = 2.5 eV on Fe), in its magnetic order", "program": "dft", "known_error": "In our tests of HSE06 on 15 magnetic insulators, beside four in which it gave no value or didn't finish, the electronic permittivity was typically 6% from the measured one, and no crystal's mean error was much over 10%, except in two compounds of Eu, whose values were 20 and 51% too high, but no tested crystal was molecular or hydrogen-bonded or was made of layers or chains."}, "notes": ["The indices and the reflectance, at normal incidence, hold well below the gap and above the vibrations, and the polarisability is by Clausius and Mossotti's relation. A single permittivity is a mean over directions, and the single index and the reflectance follow from the mean electronic permittivity. The principal indices are listed lowest first, and the birefringence is their spread.", "Tensors have x along a and y in the plane of a and b, and a Born tensor is that of the atom at its site's listed position, with a row for each direction of the field. An element's sites are numbered in the structure's order.", "The structure's stability wasn't tested in HSE06.", "The remaining notes are on the crystal's structure and ground state.", "In our tests on oxides, the gap in r²SCAN with a U missed measured ones by 0.5 eV on average, and was about as often too wide as too narrow.", "r²SCAN+U+rVV10 can choose the wrong magnetic order, or give one to a crystal that really has none."], "values": {"electronic_permittivity": 2.45, "refractive_index": 1.56, "principal_refractive_indices": [1.526, 1.57, 1.596], "birefringence": 0.07, "reflectance_below_the_gap": 0.048, "electronic_polarisability_Å3_per_formula_unit": 14.6, "electronic_permittivity_tensor": [[2.39, 0, -0.09], [0, 2.47, 0], [-0.09, 0, 2.49]], "born_charges_e": [{"site": "Fe", "mean": 2.36, "tensor": [[2.25, -0.13, -0.06], [-0.26, 2.61, 0.18], [-0.16, -0.03, 2.22]]}, {"site": "H1", "mean": 0.83, "tensor": [[0.57, 0.35, -0.45], [0.21, 0.72, -0.46], [-0.36, -0.71, 1.21]]}, {"site": "H2", "mean": 0.67, "tensor": [[1.09, -0.4, -0.21], [-0.47, 0.53, 0.12], [-0.18, 0.11, 0.38]]}, {"site": "H3", "mean": 0.66, "tensor": [[0.52, -0.34, 0.2], [-0.26, 0.91, -0.34], [0.14, -0.31, 0.55]]}, {"site": "H4", "mean": 0.76, "tensor": [[0.43, 0.11, -0.14], [0.2, 0.6, -0.49], [-0.32, -0.43, 1.25]]}, {"site": "P", "mean": 3.41, "tensor": [[3.14, -0.17, -0.3], [-0.16, 3.43, 0.14], [-0.07, 0.13, 3.64]]}, {"site": "O1", "mean": -1.67, "tensor": [[-1.09, -0.1, 0.58], [-0.14, -1.54, 0.3], [0.44, 0.21, -2.38]]}, {"site": "O2", "mean": -1.67, "tensor": [[-1.5, -0.03, 0.23], [-0.01, -2.35, 0.33], [0.25, 0.33, -1.17]]}, {"site": "O3", "mean": -1.53, "tensor": [[-1.86, 0.2, 0.41], [0.2, -1.26, 0.34], [0.42, 0.4, -1.45]]}, {"site": "O4", "mean": -1.38, "tensor": [[-1.15, 0.22, -0.21], [0.2, -1.18, 0.54], [-0.25, 0.51, -1.8]]}, {"site": "O5", "mean": -1.26, "tensor": [[-1.26, -0.03, -0.06], [-0.1, -1.16, -0.05], [0.01, -0.06, -1.35]]}]}, "structure": {"cell": {"a": 5.267, "b": 9.972, "c": 8.634, "beta": 124.17}, "sites": [["Fe", "2a", 0, 0, 0], ["H", "4e", 0.1207, 0.2226, 0.5043], ["H", "4e", 0.3978, 0.5757, 0.3321], ["H", "4e", 0.4067, 0.047, 0.7247], ["H", "4e", 0.4529, 0.61, 0.0988], ["P", "4e", 0.0938, 0.7157, 0.8419], ["O", "4e", 0.0248, 0.17, 0.8544], ["O", "4e", 0.1338, 0.6333, 0.369], ["O", "4e", 0.1386, 0.1675, 0.6092], ["O", "4e", 0.4063, 0.6422, 0.9761], ["O", "4e", 0.4799, 0.0357, 0.2114]], "relaxed_in": "r²SCAN+U+rVV10 (U = 2.5 eV on Fe)", "starting_structure": "a calculated one from the Materials Project"}, "ground_state": {"method": "r²SCAN+U+rVV10", "program": "dft", "energy_above_hull_meV_per_atom": 0, "magnetic_order": "antiferromagnetic"}, "notes_on_the_results": {"notes": ["Light that passes straight through the layers has indices of 1.570 and 1.596, which differ by 0.025."]}, "run_times": {"this_property": ["HSE06 single point (42 atoms, 8 k-points, spin-polarised): 6.8 min on 16 vCPUs (Intel Xeon).", "HSE06 DFPT permittivity and Born charges with their ground state (42 atoms, 8 k-points, further k-points of its own for the field's response, spin-polarised): 6.8 min on 32 vCPUs (Intel Xeon).", "Together these used 5.5 vCPU-hours."]}}